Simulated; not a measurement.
{"formula": "Cs2Pa3NpO12", "space_group": "R-3m", "property": "refractive index and optical absorption", "method": {"name": "r²SCAN with spin–orbit coupling, by independent particles, with the shift that would give HSE06's gap without the coupling, and without excitons, local fields or phonons", "program": "dft", "known_error": "In our tests it missed 15 measured gaps of compounds of Tl, Pb or Bi by 0.4 eV on average, mostly too low, and eight refractive indices were 4% too high."}, "notes": ["Each transition is smeared by 0.1 eV, which limits how well an onset is placed.", "The remaining notes are on the crystal's structure and ground state.", "Few compounds of Pa have been made, so a missing competing phase is likelier than usual.", "The ground state's two gaps alone don't show whether spin–orbit coupling has inverted the bands.", "Where empty 5f levels set the gap, that in r²SCAN can be far narrower than a hybrid functional's, and we haven't tested it against measurement.", "With spin–orbit coupling a gap in r²SCAN is usually too narrow, unless the bands are inverted, so it needn't be nearer the real one than the gap without."], "structure": {"cell": {"a": 7.985, "c": 19.739}, "sites": [["Cs", "6c", 0, 0, 0.3821], ["Pa", "9d", 0.5, 0, 0.5], ["Np", "3a", 0, 0, 0], ["O", "18h", 0.1193, 0.8807, 0.9419], ["O", "18h", 0.1276, 0.8724, 0.1904]], "relaxed_in": "r²SCAN", "starting_structure": "a calculated one from the Alexandria database"}, "values": {"refractive_index_at_long_wavelengths": 1.93, "electronic_permittivity": 3.73, "refractive_index_at_589_nm": 2.0, "refractive_index_at_589_nm_by_polarisation": {"across c": 1.99, "along c": 2.01}, "birefringence_at_long_wavelengths": 0.001, "birefringence_at_589_nm": 0.018, "abbe_number": null, "onset_of_direct_absorption_at_1_per_μm_eV": 2.56, "onset_above_band_gap_eV": 0.1, "onset_of_direct_absorption_at_10_per_μm_eV": 3.85, "direct_absorption_at_589_nm_per_μm": 0, "efficiency_of_an_ideal_solar_cell_0.5_μm_thick_by_direct_absorption_percent": 9.3}, "ground_state": {"method": "r²SCAN", "program": "dft", "energy_above_hull_meV_per_atom": 27, "magnetic_order": "none"}, "notes_on_the_results": {"notes": ["Every transition is moved up by 1.64 eV, which without the coupling would make the least direct gap 2.73 eV, as in HSE06. The coupling narrows r²SCAN's least direct gap by 0.27 eV, to 0.82 eV, which the shift makes 2.47 eV. It narrows r²SCAN's band gap by 0.26 eV, and the same change turns the 2.72 eV in HSE06 into 2.46 eV.", "Some polarisation reaches 1 per μm at 2.52 eV, and at 2.61 eV all of them do, a spread of 0.09 eV. By axis, it is first reached at 2.61 eV across c and 2.52 eV along c.", "Up to 9 eV, the mean ε₂, smoothed by 0.1 eV, has peaks of 1.3 at 4.1 eV and 3.8 at 7.3 eV.", "The mean index rises by 0.0880 from 656 to 486 nm, for an Abbe number of 11.4, which doesn't count, since the crystal absorbs at or near those wavelengths.", "Sunlight (AM1.5G) offers 6.7 mA/cm² above the band gap of 2.46 eV, of which a film 500 nm thick on a mirror, with no reflection at its front, absorbs 4.7. With only the radiative loss of a perfect absorber with that gap, a film's efficiency would be 9.3%. That is as uncertain as the absorption near the edge.", "Without the coupling, by the same functional and shift, absorption would reach 1 per μm at 3.62 eV, which is 0.90 eV above its band gap of 2.72 eV; the spread between polarisations would be 0.12 eV; the index at 589 nm would be 2.00; a film's efficiency would be 0.9%.", "With an empty 5f shell, the real absorption can begin far under HSE06's gap. UO₃'s begins about 1 eV under it (Wei et al., Chem. Sci. 16, 6744, 2025), and uranyl salts absorb from 2.5 eV (Skrodzki et al., Sci. Rep. 8, 11629, 2018), though our HSE06 gives UO₂F₂ a gap of 5.0 eV. The shift exceeds the unshifted direct gap with the coupling, so the strength of the absorption near the edge is uncertain. r²SCAN misplaces the f levels of Pa and Np, so the transitions from or to them are unreliable.", "HSE06's own gap with the coupling is 2.33 eV, where this spectrum takes 2.46."]}, "run_times": {"this_property": ["r²SCAN single point (18 atoms, 3×3×3 k-mesh): 29 s on 4 vCPUs (Intel Xeon).", "HSE06 single point with band energies (18 atoms, 50 k-points, bands at 3 k-points): 3.1 min on 16 vCPUs (Intel Xeon).", "r²SCAN+SOC single point with band energies (18 atoms, 3×3×3 k-mesh, with a search for the band edges over many further k-points): 2.7 min on 16 vCPUs (Intel Xeon).", "r²SCAN+SOC single point with independent-particle optics (18 atoms, 108 k-points, 2,916-point k-mesh for the optics, 236 empty bands): 94 min on 32 vCPUs (Intel Xeon).", "r²SCAN single point with independent-particle optics (18 atoms, 108 k-points, 2,916-point k-mesh for the optics, 118 empty bands): 5.5 min on 16 vCPUs (Intel Xeon).", "r²SCAN single point with independent-particle optics (18 atoms, 4×4×4 k-mesh, 118 empty bands, k·p interpolation between the k-points): 25 min on 4 vCPUs (Intel Xeon).", "Together these used 55 vCPU-hours."]}}